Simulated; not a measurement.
{"formula": "Rb2AgCl7", "space_group": "C2/m", "property": "effective masses", "method": {"name": "r²SCAN+rVV10 without spin–orbit coupling or phonons, as the bare bands' conductivity masses, averaged over each edge's carriers at 300 K", "program": "Our DFT code and BoltzTraP2 26.3.1", "known_error": "We have no test on the edges of a gap that may lie between d levels, whose masses depend strongly on the functional."}, "notes": ["A carrier's mass is the harmonic mean over directions.", "The distance to the next band is the least at one k-point, among the states within 0.1 eV of the edge.", "Values are capped at 50 mₑ. A heavier mass is only rough, and the interpolation's noise can make it far too light.", "Coordinates of k are in the reciprocal axes of the conventional cell.", "The remaining notes are on the crystal's structure and ground state.", "DFT overbinds the Cl₃⁻ ion. In our test of the free ion, Cl⁻ and Cl₂ bind by 1.07 eV in CCSD(T), but by 1.50 in r²SCAN and 1.29 in HSE06. So a crystal that holds it can seem more stable than it is, by about that difference for each ion. In our tests on three salts of Br₃⁻ and I₃⁻, which are measured from the solid halogens, r²SCAN and HSE06 differed by under 0.1 eV, against 0.6 to 0.7 for those of F₃⁻.", "r²SCAN+rVV10 puts Cu's and Ag's filled d levels too high, so such a compound's gap is typically 1 to 2 eV too narrow, and can close."], "caution": "Some of these results are doubtful; see the notes after them.", "structure": {"cell": {"a": 11.586, "b": 6.823, "c": 8.531, "beta": 121}, "sites": [["Rb", "4i", 0.2648, 0, 0.7506], ["Ag", "2a", 0, 0, 0], ["Cl", "2d", 0, 0.5, 0.5], ["Cl", "4i", 0.2699, 0, 0.3626], ["Cl", "8j", 0.0527, 0.2398, 0.8542]], "relaxed_in": "r²SCAN+rVV10", "starting_structure": "a calculated one from the Alexandria database"}, "values": {"electron_mass_mₑ": 0.95, "electron_masses_by_direction_mₑ": {"along c": 0.61, "along b": 0.65, "normal to the bc plane": "over 50"}, "electron_density_of_states_mass_mₑ": 2.9, "effective_density_of_conduction_states_at_300_K_per_cm3": 1.2e+20, "conduction_bottom_at": "zone-boundary point k = (0.5, 0.5, −0.5)", "distance_to_the_next_conduction_band_eV": 1.96, "hole_mass_mₑ": 2.0, "hole_masses_by_direction_mₑ": {"at 20° from [101]": 1.1, "along [10−1]": 2.8, "along b": 5.1}, "hole_density_of_states_mass_mₑ": 2.4, "effective_density_of_valence_states_at_300_K_per_cm3": 9.5e+19, "valence_top_at": "zone-boundary point k = (0, 0, 0.5)", "distance_to_the_next_valence_band_eV": 0.06}, "ground_state": {"method": "r²SCAN+rVV10", "program": "our DFT code", "energy_above_hull_meV_per_atom": 28, "magnetic_order": "none"}, "repeats": [{"of": "a calculation of effective masses", "report": ["Carrier masses, on the structure that our DFT code relaxed, by BoltzTraP2 on VASP's bands in r²SCAN+rVV10 without spin–orbit coupling, whose gap is 0.78 eV. They are averaged over the carriers in all of a band edge's valleys at 300 K, with one relaxation time. Below, k is in the reciprocal axes of the conventional cell.", "Electrons, whose edge lies at the zone-boundary point k = (0.5, 0.5, −0.5): 0.62 mₑ along c, 0.66 along b and 1300 normal to the bc plane, with a harmonic mean of 0.96. Their density-of-states mass, with all bands and valleys, is 2.93 mₑ. At the edge's own wavevector, the next band lies 2.06 eV higher. Among the states within 0.1 eV of the edge, that vertical distance falls to about 1.95 eV.", "Holes, whose edge lies at the zone-boundary point k = (0, 0, 0.5): 1.11 mₑ at 20° from [101], 2.76 along [10−1] and 5.13 along b, with a harmonic mean of 2.05. Their density-of-states mass, with all bands and valleys, is 2.43 mₑ. At the edge's own wavevector, the next band lies 0.14 eV lower. Among the states within 0.1 eV of the edge, that vertical distance falls to about 0.06 eV.", "A mass over 50 mₑ is only rough, and the interpolation's noise can make it far too light.", "Each run chooses its own uniform k-mesh, which here has 180 points, so part of any difference from another run may be the mesh's."], "run_times": {"this_calculation": ["BoltzTraP2, band interpolation and Boltzmann transport (10 atoms, 4 bands, 564 irreducible k-points): 7 s on 4 vCPUs (Intel Xeon)."]}}], "notes_on_the_results": {"notes": ["Electrons, whose edge lies at the zone-boundary point k = (0.5, 0.5, −0.5): 0.61 mₑ along c, 0.65 along b and 1300 normal to the bc plane, with a harmonic mean of 0.95. Their density-of-states mass, with all bands and valleys, is 2.91 mₑ. At the edge's own wavevector, the next band lies 2.06 eV higher. Among the states within 0.1 eV of the edge, that vertical distance falls to about 1.96 eV.", "The gap of these bands, 0.77 eV, is well under HSE06's with spin–orbit coupling, 1.58, so their edges may be other states than the real ones, or have other shapes."]}, "run_times": {"this_property": ["Our DFT code, r²SCAN+rVV10 single point with band energies, 5 runs (10 atoms, 72 k-points): from 7 s (bands at 55 k-points) to 15 s (bands at 320 k-points) on 16 vCPUs (AMD EPYC), summing to 56 s.", "Our DFT code, r²SCAN+rVV10 single point with band energies (10 atoms, 72 k-points, bands at 1 k-point): 12 s on 4 vCPUs (AMD EPYC).", "BoltzTraP2, band interpolation and Boltzmann transport (10 atoms, 4 bands, 563 irreducible k-points): 6 s on 4 vCPUs (Intel Xeon).", "Together these used 16 vCPU-minutes."]}}